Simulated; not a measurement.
{"formula": "Ag3NbSe2S2", "space_group": "Cmm2", "property": "point defect", "of": {"defect": "Se on S's site"}, "method": {"name": "DD-RSH-CAM supercell at one k-point, with the atoms held where r²SCAN+rVV10 left them after a search in PBEsol, and corrected for its size", "program": "VASP 6.6.1, with our DFT code for the band gap and the permittivities, and pydefect 0.10.1 for the correction"}, "notes": ["Charges from +2 to −2 were calculated, in a supercell of 48 atoms whose images lie 10.7 Å apart. There, at one mean-value k-point, away from Γ, VASP relaxed 15 defect structures with PBEsol, and then, with r²SCAN+rVV10, the best at each charge that the defect held. A relaxation stops, often at its first step in the second functional, once it is predicted to gain under 4 meV more in the first or 8 meV in the second, and that gain is counted. One that runs out of steps may have up to 50 meV left. The size correction (after Kumagai and Oba) uses a static permittivity of 5.5 to 5.7 by axis.", "VASP then ran DD-RSH-CAM on one of the defect's structures and on the perfect cell, with the atoms held. Those are the states that were stable in r²SCAN or might become so, and the hybrid hasn't tested any other charge. The valence-band top is the perfect cell's highest level, moved by r²SCAN's step from its k-point to the true top, and the gap of 3.0 eV is DD-RSH-CAM's by our DFT code. DD-RSH-CAM's share of exact exchange falls from 100% at short range to 19% at long range, which is the inverse of the crystal's electronic permittivity, and is half way between at 0.4 Å. Where a band edge is made of d levels whose shell isn't full, DD-RSH-CAM's gap can be far too wide: by 1 to 3 eV in the monoxides from MnO to NiO (Liu et al., 2020, J. Phys.: Condens. Matter 32, 015502). In our tests it is 0.7 eV too wide in TiO₂, whose shell is empty, and in LiCoO₂, whose cobalt has no moment, it is 6.5 eV where HSE06 gives 4.2.", "An electron that might trap itself beside it wasn't sought. Only the nearest neighbours are listed, so longer bonds may be left out.", "The remaining notes are on the crystal's structure and ground state.", "r²SCAN+rVV10 puts Cu's and Ag's filled d levels too high, so such a compound's gap is typically 0.6 to 1.1 eV too narrow, and can close."], "structure": {"cell": {"a": 8.347, "b": 8.773, "c": 6.051}, "sites": [["Ag", "2a", 0, 0, 0], ["Ag", "4c", 0.25, 0.25, 0.4981], ["Nb", "2a", 0, 0, 0.4995], ["Se", "4d", 0.2452, 0, 0.7348], ["S", "4e", 0, 0.2163, 0.2748]], "relaxed_in": "r²SCAN+rVV10", "starting_structure": "a calculated one from the Open Quantum Materials Database"}, "values": {"host_band_gap_eV": 2.98, "stable_charges": [0], "transition_levels": []}, "ground_state": {"method": "r²SCAN+rVV10", "program": "our DFT code", "energy_above_hull_meV_per_atom": 60, "magnetic_order": "none"}, "notes_on_the_results": {"notes": ["The defect is neutral at every Fermi level, with no level found in the gap. No positive state was found to be stable in the gap. No negative state was found to be stable in the gap.", "Counting from the valence-band top, the study from r²SCAN+rVV10's energies, in HSE06's gap of 2.3 eV, has no level in the gap.", "At a charge of 0, it has 1 Nb at 2.49 Å and 3 Ag at 2.60 Å, where S had 1 Nb at 2.33 Å and 3 Ag at 2.51 Å."], "on_the_method": {"known_error": "This sort of defect wasn't checked systematically, but donors' levels deeper than 0.1 eV were 0.4 eV from measured ones on average, and anion vacancies' 0.2 eV."}}, "run_times": {"this_property": ["Our DFT code, r²SCAN DFPT permittivity and Born charges with their ground state (8 atoms, 105 k-points, further k-points of its own for the field's response): 22 s on 16 vCPUs (AMD EPYC).", "Our DFT code, RPA@r²SCAN dielectric matrix at one q-point with its ground state (8 atoms, 2 k-points, 924 empty bands, 150 eV screening cutoff): 9 s on 16 vCPUs (AMD EPYC).", "Our DFT code, DD-RSH-CAM single point (8 atoms, 54 k-points): 78 s on 16 vCPUs (Intel Xeon).", "Our DFT code, DD-RSH-CAM's screened stand-in single point with band energies (8 atoms, 54 k-points, bands at 4 k-points): 62 s on 16 vCPUs (AMD EPYC).", "Our DFT code, r²SCAN single point, 2 runs (8 atoms): 8 s (48 k-points) and 15 s (180 k-points) on 4 vCPUs (AMD EPYC).", "Our DFT code, r²SCAN single point with band energies, 3 runs (8 atoms, 48 k-points): from 15 s (bands at 7 k-points) to 20 s (bands at 70 k-points) on 4 vCPUs (AMD EPYC), summing to 52 s.", "Our DFT code, HSE06 single point with band energies (8 atoms, 54 k-points, bands at 4 k-points): 70 s on 16 vCPUs (AMD EPYC).", "Our DFT code, r²SCAN single point with band energies (8 atoms, 108 k-points, bands at 4 k-points): 11 s on 4 vCPUs (AMD EPYC).", "Our DFT code, r²SCAN DFPT Γ-point phonons, permittivity and Born charges with their ground state (8 atoms, 105 k-points, further k-points of its own for the field's response): 35 s on 16 vCPUs (AMD EPYC).", "pydefect, finite-size charge corrections, 12 runs: 2 to 3 s each on 4 vCPUs (AMD EPYC), summing to 25 s.", "Its runs, timed or not, include those on the perfect crystal, and the semilocal search for the defect's structures."]}}